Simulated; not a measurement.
{"formula": "KTmS2", "space_group": "R-3m", "property": "Seebeck coefficient against doping and temperature", "of": {"carriers": "electrons"}, "method": {"name": "Boltzmann equation at a constant relaxation time, on HSE06's bands without spin–orbit coupling, as our own script fitted them to its levels and r²SCAN's", "program": "Our DFT code and BoltzTraP2 26.3.1", "known_error": "In our only tests with gaps over 1 eV in r²SCAN, on three oxides and TiCoSb, whose gaps reach 2.2 eV, it fell short of all 14 measured coefficients, typically by a third. Those tests were with spin–orbit coupling."}, "notes": ["BoltzTraP2 interpolated the bands from 285 k-points that symmetry leaves distinct, and misses further points near the edges by about 1 meV.", "Each mass is that of one parabolic band with as many electrons and the same conductivity or Seebeck coefficient.", "The values without an axis are for grains of all orientations side by side.", "While one sign of carrier conducts, the coefficient depends on how the relaxation time changes with energy, and not on its length. The second set of values has scattering in proportion to the density of states, which in doped crystals missed measurements by more, nearly always falling short, and sometimes had the wrong sign.", "The highest power factor is sought among the dopings of 10¹⁷ to 10²¹ per cm³ that give the coefficient the carriers' own sign, and leave the Fermi level within 0.5 eV of the gap.", "Doping only moves the Fermi level in the static crystal's bands, which is crude at 10²¹ per cm³. Phonon drag and polarons are left out, and whether the crystal can be so doped or so heated isn't calculated.", "The remaining notes are on the crystal's structure and ground state.", "Tm is calculated as trivalent, with its 4f electrons held in the core, so their moment and levels are left out. Its PAW file is pslibrary's, regenerated with an added f projector that was set by agreement with VASP.", "Tm's empty 4f level may really lie below the conduction band, and narrow the gap.", "The gap in r²SCAN is usually too narrow, unless a real 4f level lies inside it."], "caution": "Some of these results are doubtful; see the notes after them.", "values": {"net_doping_per_cm3": [1e+18, 1e+19, 1e+20, 1e+21], "seebeck_coefficient_microvolt_per_K": {"300 K": [-533, -336, -154, -42], "600 K": [-624, -426, -234, -82], "900 K": [-678, -480, -285, -117]}, "seebeck_coefficient_with_scattering_by_density_of_states_microvolt_per_K": {"300 K": [-482, -288, -116, -23], "600 K": [-573, -376, -187, -48], "900 K": [-625, -428, -234, -74]}, "seebeck_coefficient_by_axis_microvolt_per_K": {"a": {"300 K": [-533, -337, -155, -43], "600 K": [-625, -428, -236, -86], "900 K": [-682, -484, -289, -122]}, "c": {"300 K": [-531, -334, -152, -38], "600 K": [-618, -421, -228, -71], "900 K": [-667, -468, -273, -96]}}, "conductivity_over_relaxation_time_1e18_per_ohm_m_s": {"300 K": [0.053, 0.53, 5.2, 47], "600 K": [0.051, 0.51, 5.1, 47], "900 K": [0.049, 0.49, 4.9, 46]}, "conductivity_over_relaxation_time_by_axis_1e18_per_ohm_m_s": {"a": {"300 K": [0.06, 0.6, 5.9, 55], "600 K": [0.058, 0.58, 5.8, 55], "900 K": [0.057, 0.57, 5.6, 54]}, "c": {"300 K": [0.039, 0.39, 3.9, 32], "600 K": [0.037, 0.37, 3.6, 31], "900 K": [0.034, 0.34, 3.4, 29]}}, "fermi_level_above_the_conduction_band_bottom_eV": {"300 K": [-0.1, -0.03, 0.04, 0.25], "600 K": [-0.25, -0.13, 0.01, 0.24], "900 K": [-0.42, -0.24, -0.05, 0.22]}, "conductivity_mass_in_electron_masses": {"300 K": [0.53, 0.53, 0.54, 0.59], "600 K": [0.55, 0.55, 0.56, 0.6], "900 K": [0.57, 0.57, 0.58, 0.62]}, "seebeck_mass_in_electron_masses": {"300 K": [1.4, 1.4, 1.4, 1.4], "600 K": [1.4, 1.4, 1.4, 1.4], "900 K": [1.4, 1.4, 1.4, 1.5]}, "highest_power_factor_over_relaxation_time_1e10_W_per_m_K2_s": {"300 K": 13, "600 K": 35, "900 K": 63}, "doping_at_that_power_factor_per_cm3": {"300 K": 1e+20, "600 K": 4e+20, "900 K": 8e+20}, "seebeck_coefficient_at_that_power_factor_microvolt_per_K": {"300 K": -131, "600 K": -135, "900 K": -131}, "gap_of_these_bands_eV": 3.32}, "structure": {"cell": {"a": 3.977, "c": 21.913}, "sites": [["K", "3a", 0, 0, 0], ["Tm", "3b", 0, 0, 0.5], ["S", "6c", 0, 0, 0.2333]], "relaxed_in": "r²SCAN", "starting_structure": "a measured one from the Crystallography Open Database"}, "ground_state": {"method": "r²SCAN", "program": "our DFT code", "energy_above_hull_meV_per_atom": 0, "magnetic_order_without_4f_moments": "none"}, "notes_on_the_results": {"notes": ["The bands are r²SCAN's, corrected by a fit to HSE06's own levels at 58 k-points. Near the edges the fit misses a point that is left out of it by about 1 meV, on average.", "The bands have a gap of 3.32 eV, against a gap of 2.76 eV in r²SCAN. The 4f electrons of Tm are held in the core. That leaves out their moments, which would scatter the carriers, and their levels, which may lie in the gap and trap them.", "Within 0.3 eV of their bottom, the conduction bands have minima at the zone-boundary point k = (0, 0.5, 1) (3 valleys). Here k is in the reciprocal axes of the conventional cell. Valleys with a barrier of under 15 meV between them count as one.", "These bands leave out spin–orbit coupling, which our DFT code can't give with the PAW files that we made to hold 4f in the core. It would change the coefficient wherever it splits or moves a band's edge. In VASP's r²SCAN, the bands have a gap of 2.71 eV with it, and a gap of 2.77 eV without."]}, "run_times": {"this_property": ["Our DFT code, r²SCAN single point with band energies, 5 runs (4 atoms, 108 k-points): from 6 s (bands at 6 k-points) to 10 s (bands at 136 k-points) on 4 vCPUs (Intel Xeon), summing to 41 s.", "Gaussian-process model of a hybrid's correction to the bands, 3 runs: 1 s each on 4 vCPUs (AMD EPYC), summing to 3 s.", "Our DFT code, HSE06 single point with band energies, 2 runs (4 atoms, 50 k-points, light settings): 41 s (bands at 28 k-points) and 69 s (bands at 20 k-points) on 16 vCPUs (Intel Xeon).", "BoltzTraP2, band interpolation and Boltzmann transport (4 atoms, 4 bands, 285 irreducible k-points): 5 s on 4 vCPUs (AMD EPYC).", "BoltzTraP2, band interpolation and search for valleys (4 atoms, 4 bands, 285 irreducible k-points): 4 s on 4 vCPUs (AMD EPYC).", "Together these used 33 vCPU-minutes."]}}